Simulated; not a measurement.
{"formula": "Pr8CoGa3", "space_group": "P6_3mc", "property": "magnetic ground state among collinear orders", "method": {"name": "r²SCAN", "program": "our DFT code", "known_error": "On metals of V to Ni other than oxides and halides in our tests, it told rightly whether a magnet has a net moment or is an antiferromagnet in 82 of 96, made strong magnets' net moments 14% too large on average, and gave moments to 13 of 22 that have no magnetic order. Its competing phases and elements may have used any of our builds. Put on one zero, their energies agreed within 0.13 meV per atom in nine of ten, but about one magnetic run in fifty ended in another state."}, "notes": ["The moments are spins alone, and a site's is that within a sphere whose radius is about 0.4 of its atom's shortest bond.", "A label such as Pr2 counts that element's sites, in the structure's order.", "The polarisation is averaged over about 0.1 eV.", "Moments that are too large can reverse the polarisation's sign, as they do in iron.", "Pr is calculated as trivalent, with its 4f electrons held in the core, so their moment and levels are left out. Its PAW file is pslibrary's, regenerated with an added f projector that was set by agreement with VASP.", "In our tests r²SCAN made most magnetic metals' net moments too large, a few by over half. A weak moment can be several times too large, and even a large one may not be real."], "caution": "Some of these results are doubtful; see the notes after them.", "structure": {"cell": {"a": 10.52, "c": 7.131}, "sites": [["Pr", "2a", 0, 0, 0], ["Pr", "2b", "1/3", "2/3", 0.1066], ["Pr", "6c", 0.1704, 0.8296, 0.7838], ["Pr", "6c", 0.4629, 0.5371, 0.4864], ["Co", "2b", "1/3", "2/3", 0.7186], ["Ga", "6c", 0.1645, 0.8355, 0.2385]], "relaxed_in": "r²SCAN", "starting_structure": "a calculated one from the Materials Project"}, "values": {"magnetic_order_without_4f_moments": "ferrimagnetic", "kind_of_order_is_decided_in_this_method": false, "net_moment_without_4f_moments_μB_per_formula_unit": 0.07, "magnetisation_without_4f_moments_T": 0.003, "site_moments_without_4f_moments_μB": {"Pr2": -0.05, "Pr3": -0.06, "Pr4": -0.06, "Co": 1.18}, "spin_polarisation_at_fermi_level_percent_without_4f_moments": 39, "list_of_orders": [{"order": "parallel spins on Co", "energy_meV_per_magnetic_atom": 0}, {"order": "spins opposed in half of the Co–Co pairs at 7.04 Å", "energy_meV_per_magnetic_atom": 2.6}, {"order": "spins opposed in all of the Co–Co pairs at 7.04 Å", "energy_meV_per_magnetic_atom": 3.2}, {"order": "spins opposed in 2/3 of the Co–Co pairs at 7.04 Å", "energy_meV_per_magnetic_atom": 3.3}]}, "ground_state": {"method": "r²SCAN", "program": "our DFT code", "energy_above_hull_meV_per_atom": 0}, "notes_on_the_results": {"notes": ["By their coarse meshes of k-points, the list's energies can be several meV off.", "The magnetic order is undecided, since the lowest states are too close to rank with confidence. The values are for one of them. The sites' moments are largely cancelled by an opposed spin that is spread over the other atoms and between them.", "This is the lowest state found from six collinear starts. The list's distances and energies, per Co, are from rougher runs with fewer k-points, on the structure relaxed from parallel spins. With the full k-points, and relaxed only where that promised a gain, the best other state whose large spins aren't parallel lies 2.7 meV per Co higher. The list leaves out further states, from +6.2 up."]}}